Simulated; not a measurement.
{"material": "amorphous Hf₆₃Si₃₁Sr₆ oxynitride with 33% N", "family": "amorphous high-κ oxides", "design": {"base": "Hf", "second": "Si", "second_percent": 31, "third": "Sr", "third_percent": 6, "fourth": null, "fourth_percent": 0, "nitrogen": 33}, "nominal_atomic_percent": {"Hf": 23.64, "N": 20.62, "O": 41.86, "Si": 11.63, "Sr": 2.25}, "method": "One cell of this glass, which learned potentials quenched from the melt and DFT then relaxed. One cell's values scatter about the glass's. Springs kept the hot anions from pairing. So fast a quench leaves more disorder than a real glass has, and the composition may really crystallise or unmix. VASP then calculated the cells in r²SCAN+rVV10 at one k-point, without spin. A cell counts as relaxed if no force is over 0.15 eV/Å. A learned potential proposes how the ions follow a strain or a field, and directions in which it slides are pinned. That can leave one cell's modulus a fifth too high. The moduli are Voigt's averages, an upper bound. Neighbours are counted within 1.32 times the cation's usual distance to its three nearest anions, and their means are over the cations. The mean bond length averages each kind of bond's median. The formation energy is from the elements' crystals and molecules, whose runs had their own cutoff and k-meshes, with no correction. The electrons' responses are plain r²SCAN's. The spectrum is of independent electrons on a finer mesh, with the empty bands raised by HSE06's shift. Tauc's line is fitted where α is 30,000 to 200,000 per cm, and no gap is given where it ends well below the cells' lowest transitions. The index is at 633 nm, from ε∞ in a finite field, with that spectrum's dispersion.", "check_against_measurements": {"summary": "Against measurements on dense films and bulk glasses of oxides and oxynitrides, this method's mean error, and its root-mean-square error in a change, were: density 1% low and 5% (45 cases); Young's modulus 18% low and 21% (29 cases); index 1% high and 3% (34 cases); dielectric constant κ 3% low and 37% (76 cases); Tauc gap 13% low and 23% (31 cases, and 1 with no value). Over amorphous materials of all sorts, they were 1% high and 2% for 50 bond lengths, and 1% high and 13% for 53 coordination numbers. No formation energy or thermal conductivity was compared.", "properties": {"density": {"bar": "met", "least_change_taken_as_resolved": "12%"}, "Young's modulus": {"bar": "missed, with an error in a change of 21% (23% among films), against a bar of 11% and 64% for predicting no change", "least_change_taken_as_resolved": "26%"}, "refractive index": {"bar": "missed, with an error in a change of 4.1% among films, against a bar of 3.5% and 19% for predicting no change", "least_change_taken_as_resolved": "7%"}, "dielectric constant κ": {"bar": "missed, with an error in a change of 37% (45% among films), against a bar of 15% and 90% for predicting no change", "least_change_taken_as_resolved": "57%"}, "Tauc gap": {"bar": "missed, with an error in a change of 23%, against a bar of 9% and 39% for predicting no change", "least_change_taken_as_resolved": "26%"}, "mean bond length": {"bar": "missed, with an error in a change of 2.7% among films, against a bar of 2% and 22% for predicting no change", "least_change_taken_as_resolved": "4%"}, "mean coordination number": {"bar": "missed, with an error in a change of 13% (15% among films), against a bar of 10% and 69% for predicting no change", "least_change_taken_as_resolved": "17%"}}}, "atoms_in_the_cell": {"Hf": 23, "N": 20, "O": 41, "Si": 11, "Sr": 3}, "density_g_per_cm3": 7.228, "youngs_modulus_gpa": 121.335, "mean_coordination": 5.351, "mean_bond_length_angstrom": 2.079, "formation_energy_ev_per_atom": -2.795, "static_dielectric_constant": 15.065, "refractive_index": 2.077, "tauc_gap_ev": 4.433, "bulk_modulus_gpa": 88.216, "shear_modulus_gpa": 47.741, "electronic_dielectric_constant": 4.153, "hse06_gap_between_levels_at_gamma_ev": 3.985, "failures": [], "structure_from_the_learned_potential": {"cubic_cell_side_angstrom": 10.885, "positions_angstrom": {"Hf": [[5.055, 8.446, 5.39], [2.308, 7.868, 6.728], [0.474, 0.033, 6.553], [9.892, 4.891, 3.354], [2.588, 5.289, 4.559], [8.881, 2.736, 5.841], [2.251, 9.912, 4.038], [9.005, 4.749, 9.185], [6.13, 2.665, 8.471], [5.705, 5.121, 0.591], [10.692, 10.77, 0.762], [7.432, 10.353, 10.574], [4.483, 9.367, 0.09], [6.137, 7.664, 8.977], [10.094, 7.74, 5.041], [7.686, 8.794, 2.674], [8.004, 10.516, 5.464], [5.334, 0.242, 2.432], [1.962, 4.335, 1.185], [9.075, 1.541, 8.827], [8.369, 1.308, 2.528], [4.097, 2.113, 10.634], [0.78, 1.813, 3.503]], "N": [[10.305, 1.664, 1.637], [9.387, 3.069, 10.264], [5.55, 3.603, 10.108], [9.371, 4.997, 6.015], [5.711, 9.605, 9.518], [6.635, 5.554, 5.399], [4.128, 0.364, 0.792], [1.899, 6.029, 10.582], [2.249, 3.156, 3.028], [1.635, 0.814, 5.094], [3.299, 6.98, 5.277], [0.446, 6.352, 3.963], [7.86, 8.297, 9.968], [10.869, 4.401, 1.549], [6.31, 7.845, 3.856], [4.393, 4.218, 4.403], [2.942, 8.612, 9.836], [9.472, 10.806, 9.918], [4.776, 6.728, 10.403], [9.875, 6.387, 10.184]], "O": [[3.321, 9.517, 6.17], [8.449, 7.408, 1.522], [8.468, 7.527, 6.247], [6.171, 9.406, 1.362], [0.283, 7.26, 1.496], [10.409, 3.249, 4.365], [6.855, 1.13, 1.24], [7.131, 1.14, 9.342], [0.411, 8.528, 10.245], [1.414, 4.652, 6.131], [6.14, 10.081, 5.954], [1.438, 0.008, 10.425], [5.504, 7.69, 7.143], [9.208, 1.118, 4.478], [8.109, 3.344, 7.872], [7.136, 3.053, 4.845], [7.512, 5.634, 10.665], [6.323, 5.452, 2.505], [4.302, 1.712, 8.665], [9.113, 9.142, 4.071], [0.285, 6.936, 6.832], [10.832, 4.665, 8.24], [2.347, 3.033, 10.579], [2.174, 8.4, 2.763], [8.821, 10.282, 1.566], [4.248, 10.022, 3.802], [9.665, 9.886, 6.479], [7.611, 5.971, 8.047], [2.948, 6.535, 8.197], [5.338, 3.371, 6.726], [7.124, 10.794, 3.547], [2.514, 5.875, 2.492], [1.084, 10.826, 2.593], [4.283, 3.709, 1.551], [8.539, 6.349, 3.765], [0.917, 8.945, 5.33], [1.223, 9.694, 8.022], [7.949, 1.142, 6.792], [8.558, 3.424, 2.144], [10.47, 1.706, 7.237], [4.717, 1.809, 3.498]], "Si": [[5.855, 4.03, 5.317], [7.952, 5.985, 6.434], [9.796, 3.189, 1.004], [8.441, 7.017, 10.876], [1.587, 9.526, 9.624], [1.353, 7.051, 2.68], [0.022, 5.282, 6.737], [0.451, 6.926, 10.805], [3.152, 6.924, 9.793], [6.855, 6.259, 3.811], [3.959, 3.18, 3.128]], "Sr": [[2.384, 4.129, 8.398], [4.362, 0.859, 6.073], [9.663, 8.462, 8.393]]}}, "structure_relaxed_by_dft": {"cubic_cell_side_angstrom": 10.885, "positions_angstrom": {"Hf": [[5.044, 8.446, 5.382], [2.316, 7.876, 6.771], [0.453, 0.021, 6.53], [9.88, 4.895, 3.39], [2.603, 5.305, 4.56], [8.903, 2.723, 5.856], [2.241, 9.913, 4.042], [8.981, 4.752, 9.192], [6.142, 2.652, 8.458], [5.703, 5.123, 0.594], [10.694, 10.774, 0.796], [7.423, 10.357, 10.583], [4.462, 9.35, 0.073], [6.145, 7.628, 8.977], [10.087, 7.768, 5.053], [7.696, 8.804, 2.66], [7.994, 10.51, 5.453], [5.325, 0.215, 2.449], [1.96, 4.338, 1.184], [9.073, 1.531, 8.834], [8.353, 1.332, 2.542], [4.135, 2.126, 10.67], [0.783, 1.828, 3.492]], "N": [[10.303, 1.683, 1.648], [9.356, 3.071, 10.278], [5.603, 3.6, 10.115], [9.381, 5.019, 5.99], [5.717, 9.591, 9.524], [6.629, 5.564, 5.399], [4.135, 0.344, 0.795], [1.899, 6.014, 10.581], [2.265, 3.159, 3.031], [1.642, 0.83, 5.093], [3.293, 7.0, 5.286], [0.448, 6.368, 3.966], [7.861, 8.311, 9.975], [10.879, 4.413, 1.565], [6.312, 7.869, 3.847], [4.414, 4.229, 4.388], [2.952, 8.591, 9.735], [9.474, 10.796, 9.921], [4.759, 6.72, 10.409], [9.869, 6.371, 10.187]], "O": [[3.324, 9.518, 6.193], [8.481, 7.416, 1.527], [8.455, 7.544, 6.249], [6.16, 9.4, 1.362], [0.297, 7.265, 1.482], [10.419, 3.246, 4.384], [6.836, 1.153, 1.259], [7.128, 1.122, 9.333], [0.424, 8.489, 10.204], [1.416, 4.67, 6.123], [6.13, 10.081, 5.948], [1.443, 10.855, 10.453], [5.478, 7.694, 7.158], [9.2, 1.111, 4.479], [8.118, 3.341, 7.862], [7.17, 3.069, 4.834], [7.492, 5.668, 10.649], [6.323, 5.465, 2.502], [4.28, 1.76, 8.681], [9.124, 9.159, 4.055], [0.287, 6.953, 6.838], [10.814, 4.672, 8.24], [2.375, 3.037, 10.594], [2.182, 8.406, 2.756], [8.812, 10.309, 1.569], [4.247, 9.997, 3.819], [9.652, 9.855, 6.462], [7.609, 5.969, 8.037], [2.936, 6.452, 8.18], [5.353, 3.342, 6.702], [7.117, 10.793, 3.542], [2.517, 5.879, 2.5], [1.065, 10.828, 2.603], [4.311, 3.686, 1.547], [8.536, 6.365, 3.776], [0.924, 8.964, 5.339], [1.187, 9.711, 8.015], [7.939, 1.131, 6.795], [8.57, 3.449, 2.173], [10.458, 1.704, 7.223], [4.716, 1.794, 3.503]], "Si": [[5.869, 4.028, 5.301], [7.951, 5.993, 6.422], [9.796, 3.21, 1.015], [8.451, 7.031, 10.876], [1.582, 9.51, 9.606], [1.353, 7.058, 2.678], [0.023, 5.296, 6.74], [0.453, 6.902, 10.794], [3.146, 6.889, 9.765], [6.847, 6.276, 3.812], [3.971, 3.176, 3.132]], "Sr": [[2.376, 4.034, 8.368], [4.347, 0.871, 6.081], [9.653, 8.466, 8.395]]}}, "run_times": ["melt and quench on the learned potential PET-MAD-S 1.6 (with VASP's single points, to correct its pressure), 6 runs (96 to 99 atoms): 5,902 to 8,012 s each on 4 vCPUs (AMD EPYC).", "r²SCAN+rVV10 relaxation in VASP, 6 runs (96 to 99 atoms): 249 to 1,085 s each on 16 vCPUs (AMD EPYC, Intel Xeon).", "r²SCAN response to a field in VASP, 4 runs (96 to 99 atoms): 845 to 1,856 s each on 16 vCPUs (AMD EPYC, Intel Xeon).", "r²SCAN+rVV10 force constants in VASP, 4 runs (96 to 99 atoms): 597 to 1,650 s each on 16 vCPUs (AMD EPYC).", "r²SCAN+rVV10 elastic constants in VASP, 6 runs (96 to 99 atoms): 692 to 1,904 s each on 16 vCPUs (AMD EPYC, Intel Xeon).", "HSE06 levels in VASP, 4 runs (96 to 99 atoms): 199 to 263 s each on 16 vCPUs (AMD EPYC, Intel Xeon).", "r²SCAN optical spectrum in VASP, 4 runs (96 to 99 atoms): 680 to 876 s each on 16 vCPUs (AMD EPYC, Intel Xeon)."]}